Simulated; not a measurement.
{"formula": "Sr2NbVO6", "space_group": "I4/m", "property": "effective masses", "method": {"name": "r²SCAN+U without spin–orbit coupling or phonons, as the bare bands' conductivity masses, averaged over each edge's carriers at 300 K", "program": "The DFT code and BoltzTraP2 26.3.1"}, "notes": ["A carrier's mass is the harmonic mean over directions.", "The distance to the next band is the least at one k-point, among the states within 0.1 eV of the edge.", "The moments are held in their order, which a real crystal may have lost at 300 K. Another order, even of nearly the same energy, can halve or double a heavy mass.", "Values are capped at 50 mₑ. A heavier mass is only rough, and the interpolation's noise can make it far too light.", "These masses can depend strongly on the U, and with the same U two codes differed by a quarter in one of our tests. Real carriers in such a crystal may hop as small polarons, which are left out.", "The remaining notes are on the crystal's structure and ground state.", "In our tests on oxides, the gap in r²SCAN with a U missed measured ones by 0.5 eV on average, and was about as often too wide as too narrow.", "r²SCAN+U can choose the wrong magnetic order, or give one to a crystal that really has none.", "With a U, an order of the d orbitals can distort a crystal far more than it really does."], "caution": "Some of these results are doubtful; see the notes after them.", "values": {"electron_mass_mₑ": 0.66, "electron_masses_by_direction_mₑ": {"in the ab plane": 0.44, "along c": "over 50"}, "electron_density_of_states_mass_mₑ": 1.6, "effective_density_of_conduction_states_at_300_K_per_cm3": 5.3e+19, "distance_to_the_next_conduction_band_of_its_spin_eV": 0.64, "hole_mass_mₑ": 6.0, "hole_masses_by_direction_mₑ": {"in the ab plane": 5.7, "along c": 6.8}, "hole_density_of_states_mass_mₑ": 11, "effective_density_of_valence_states_at_300_K_per_cm3": 8.9e+20, "distance_to_the_next_valence_band_of_its_spin_eV": 0.0}, "structure": {"cell": {"a": 5.546, "c": 8.082}, "sites": [["Sr", "4d", 0, 0.5, 0.25], ["Nb", "2a", 0, 0, 0], ["V", "2b", 0, 0, 0.5], ["O", "4e", 0, 0, 0.2454], ["O", "8h", 0.2149, 0.2863, 0]], "relaxed_in": "r²SCAN+U (U = 1 eV on V)", "starting_structure": "a calculated one from the Alexandria database"}, "ground_state": {"method": "r²SCAN+U", "program": "dft", "energy_above_hull_meV_per_atom": 0, "magnetic_order": "antiferromagnetic"}, "notes_on_the_results": {"notes": ["Electrons: 0.44 mₑ in the ab plane and 1300 along c, with a harmonic mean of 0.66. Their density-of-states mass, with all bands and valleys, is 1.65 mₑ. At the edge's own wavevector, the next band of its spin lies 0.66 eV higher. Among the states within 0.1 eV of the edge, that vertical distance falls to about 0.64 eV.", "The gap of these bands, 0.53 eV, is well under HSE06's, 1.72, but HSE06 can overstate the gaps of such compounds, so either may be the nearer.", "The real crystal may be a metal, without these band edges.", "The magnetic cell is twice as large as the crystal's primitive cell. That folds the bands, so the next band can be the same one, brought from another wavevector.", "The remaining notes are on the crystal's structure and ground state.", "The crystal's relaxation began in space group C2/m with 10 atoms in the primitive cell, and ended within 0.03 Å of the higher symmetry of space group I4/m.", "Against the structure on which the magnetic orders were first compared, the lowest one's relaxation strains the crystal by up to 1.7% and shifts atoms by up to 0.21 Å."], "on_the_method": {"known_error": "We have no test on magnets or on bands as narrow as its holes', whose masses depend strongly on the functional and the U, and whose real carriers often hop as small polarons."}}, "run_times": {"this_property": ["r²SCAN+U single point with band energies, 5 runs (20 atoms, 150 k-points, spin-polarised): from 33 s (bands at 265 k-points) to 77 s (bands at 320 k-points) on 16 vCPUs (AMD EPYC), summing to 4.0 min.", "BoltzTraP2, band interpolation and Boltzmann transport (20 atoms, 6 bands, 638 irreducible k-points): 7 s on 4 vCPUs (Intel Xeon).", "Together these used 64 vCPU-minutes."]}}